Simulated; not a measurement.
{"formula": "Cd5OS4", "space_group": "I-4m2", "property": "point defect", "of": {"defect": "S vacancy", "site": ["S", "4f", 0, 0.5, 0.0543]}, "method": {"name": "DD-RSH-CAM supercell at one k-point, with the atoms held where r²SCAN left them after a search in PBEsol, and corrected for its size", "program": "VASP 6.6.1, with our DFT code for the band gap and the permittivities, our DFT code for the step to the valence-band top, and pydefect 0.10.1 for the correction", "known_error": "Seven anion vacancies' levels were 0.2 eV from measured ones on average. Any check of this hybrid's levels against measurement, here or in the notes, used r²SCAN's step from the supercell's highest filled level to the valence-band top. None was repeated with the hybrid's own step, which is used here. That step is calculated in our DFT code, and is taken to be the same in VASP."}, "notes": ["In our tests on nine oxides of Zn, Cd or main-group metals, DD-RSH-CAM's gap was always wider than the measured one, by 0.7 eV on average. So this gap may be too wide, and levels may lie nearer one edge or both than is given.", "The remaining notes are on the crystal's structure and ground state.", "The gap of an oxide of Zn, Cd, In or tetravalent Sn in r²SCAN is often half the real one."], "caution": "Some of these results are doubtful; see the notes after them.", "values": {"host_band_gap_eV": 2.27, "stable_charges": [2, 0], "further_charges_may_be_stable": true, "transition_levels": [{"charges": "+2/0", "above_valence_band_eV": 1.79, "below_conduction_band_eV": 0.49}]}, "structure": {"cell": {"a": 4.093, "c": 27.639}, "sites": [["Cd", "2a", 0, 0, 0], ["Cd", "4e", 0, 0, 0.2165], ["Cd", "4e", 0, 0, 0.3913], ["O", "2c", 0, 0.5, 0.25], ["S", "4f", 0, 0.5, 0.0543], ["S", "4f", 0, 0.5, 0.6627]], "relaxed_in": "r²SCAN", "starting_structure": "a calculated one, made by putting other elements into a structure from the Materials Project or the Crystallography Open Database and relaxing it with the learned potential PET-OMat"}, "ground_state": {"method": "r²SCAN", "program": "our DFT code", "energy_above_hull_meV_per_atom": 48, "magnetic_order": "none"}, "notes_on_the_results": {"notes": ["Charges from +2 to 0 were calculated, in a supercell of 90 atoms whose images lie 12.3 Å apart. There, at one mean-value k-point, away from Γ, VASP relaxed eight defect structures with PBEsol, and then, with r²SCAN, the best at each charge that the defect held. A relaxation stops, often at its first step in the second functional, once it is predicted to gain under 4 meV more in the first or 8 meV in the second, and that gain is counted. One that runs out of steps may have up to 50 meV left. The size correction (after Kumagai and Oba) uses a static permittivity of 9.7 to 10.2 by axis. Of two sites it is on the one that is lowest at a charge of +2, by 0.06 eV in PBEsol. Its other charges were started only there, and on another site its levels may differ.", "VASP then ran DD-RSH-CAM on two of the defect's structures and on the perfect cell, with the atoms held. Those are the states that were stable in r²SCAN or might become so, and the hybrid hasn't tested any other charge. The valence-band top is the perfect cell's highest level, moved by DD-RSH-CAM's own step from its k-point to the true top, and the gap of 2.3 eV is DD-RSH-CAM's by our DFT code. The step from the perfect cell's highest filled level to the valence-band top is 0.15 eV, by two DD-RSH-CAM runs in our DFT code on r²SCAN's structures: the perfect supercell at its one k-point, and the crystal's own cell on a k-mesh. Having only one k-point shifts that level, usually downwards through the exact exchange, and counting the step from it cancels that error. DD-RSH-CAM's share of exact exchange falls from 100% at short range to 18% at long range, which is the inverse of the crystal's electronic permittivity, and is half way between at 0.4 Å.", "As the Fermi level rises through the gap, the defect's charge goes from +2 to 0. (+2/0) lies 1.79 eV above the valence-band top and 0.49 eV below the conduction-band bottom. No negative state was found to be stable in the gap.", "Counting from the valence-band top, the study from r²SCAN's energies, in HSE06's gap of 1.7 eV, has (+2/0) at 1.28 eV. That puts (+2/0) 0.46 eV below HSE06's conduction-band bottom.", "At a charge of +2, its 4 nearest Cd (at first 2.54 Å away) move about 0.65 Å outwards. At a charge of 0, its 4 nearest Cd (at first 2.54 Å away) move about 0.45 Å inwards.", "No run was made at a negative charge, since the search stops where PBEsol shows no level of the defect's own for more electrons, so such a state isn't ruled out.", "The study in r²SCAN has these doubts, which the hybrid hasn't tested. With the Fermi level at the valence-band top, O on S's site and a distant vacancy of O together may cost less, so there this vacancy may turn into such a pair.", "Separate calculations, on this crystal or similar ones, suggest that, at a charge of +2 or 0, the vacancy may have a lower structure than this search found, in which an atom of another element has left its own site for the empty one. So the values that this is estimated to change most aren't given, and others may be off by some tenths of an eV. The other values and notes are for the structures that were found, which may persist behind a barrier that wasn't calculated."]}, "run_times": {"this_property": ["Our DFT code, r²SCAN DFPT permittivity and Born charges with their ground state (10 atoms, 128 k-points, further k-points of its own for the field's response): 92 s on 16 vCPUs (AMD EPYC).", "Our DFT code, RPA@r²SCAN dielectric matrix at one q-point with its ground state (10 atoms, 9 k-points, 966 empty bands, 150 eV screening cutoff): 39 s on 16 vCPUs (AMD EPYC).", "Our DFT code, DD-RSH-CAM single point (10 atoms, 81 k-points): 76 s on 16 vCPUs (AMD EPYC).", "Our DFT code, DD-RSH-CAM's screened stand-in single point with band energies (10 atoms, 81 k-points, bands at 1 k-point): 3.0 min on 16 vCPUs (AMD EPYC).", "Our DFT code, r²SCAN single point (10 atoms, 49 k-points): 9 s on 4 vCPUs (AMD EPYC).", "Our DFT code, HSE06 single point with band energies (10 atoms, 81 k-points, bands at 1 k-point): 65 s on 16 vCPUs (AMD EPYC).", "Our DFT code, r²SCAN single point with band energies (10 atoms, 147 k-points, bands at 4 k-points): 14 s on 4 vCPUs (AMD EPYC).", "Our DFT code, r²SCAN DFPT Γ-point phonons, permittivity and Born charges with their ground state (10 atoms, 128 k-points, further k-points of its own for the field's response): 92 s on 16 vCPUs (AMD EPYC).", "pydefect, finite-size charge corrections, 7 runs: 2 to 3 s each on 4 vCPUs (AMD EPYC), summing to 16 s.", "Our DFT code, DD-RSH-CAM single point of the perfect supercell for the step to the valence-band top (90 atoms, 1 k-point): 4.6 min on 16 vCPUs (Intel Xeon).", "Our DFT code, DD-RSH-CAM single point with band edges for the step to the valence-band top (10 atoms, 72 k-points): 2.1 min on 16 vCPUs (Intel Xeon).", "Its runs, timed or not, include those on the perfect crystal, and the semilocal search for the defect's structures."]}}